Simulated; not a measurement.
{"formula": "Al2BiSb", "space_group": "I-42d", "property": "self-trapping of a carrier as a small polaron", "of": {"carrier": "electron"}, "method": {"name": "r²SCAN+rVV10 supercell at one k-point, searched from several distortions in PBEsol, with the carrier's self-interaction avoided by taking its energy from an orbital of the distorted, neutral cell and its forces from a run with a twentieth of it", "program": "VASP 6.6.1, with our DFT code for the permittivities", "known_error": "In 34 cases in oxides and halides, of which only three were free holes, it agreed with measurement on whether a carrier traps itself."}, "notes": ["A starting distortion around a single atom was calculated for Al, and for no other element.", "The values leave out spin–orbit coupling.", "The remaining notes are on the crystal's structure and ground state.", "The ground state's two gaps alone don't show whether spin–orbit coupling has inverted the bands.", "Without spin–orbit coupling, the gap in r²SCAN+rVV10 of a compound of Pb, Bi or Po can be far wider than the real one, as it is in PbTe and Bi₂Te₃.", "With spin–orbit coupling a gap in r²SCAN+rVV10 is usually too narrow, unless the bands are inverted, so it needn't be nearer the real one than the gap without."], "structure": {"cell": {"a": 6.247, "c": 12.489}, "sites": [["Al", "8d", 0.2591, 0.25, 0.125], ["Bi", "4a", 0, 0, 0], ["Sb", "4b", 0, 0, 0.5]], "relaxed_in": "r²SCAN+rVV10", "starting_structure": "a calculated one from the Alexandria database"}, "values": {"trapping_energy_eV": 0.0}, "ground_state": {"method": "r²SCAN+rVV10", "program": "our DFT code", "energy_above_hull_meV_per_atom": 14, "magnetic_order": "none"}, "notes_on_the_results": {"notes": ["The supercell has 48 atoms, and its images lie 11.7 Å apart. In that cell, at one mean-value k-point, away from Γ, VASP relaxed one starting distortion with PBEsol, in which it never bound the electron, and then that one with r²SCAN+rVV10. In r²SCAN+rVV10, at that k-point, the undistorted cell's lowest empty orbital is 42% on Al, 36% on Bi and 21% on Sb, counting only what lies within spheres about the atoms, which would miss much of it if it is s-like.", "No self-trapped electron was found. From the likeliest starting structure it spread too far to count as localised in both functionals, even when the forces that it exerts on the atoms were artificially increased. So the trapping energy is given as 0. A large polaron, wider than the cell, isn't ruled out."]}, "run_times": {"this_property": ["Our DFT code, r²SCAN single point, 2 runs (8 atoms): 5 s (36 k-points) and 8 s (147 k-points) on 4 vCPUs (AMD EPYC).", "Our DFT code, r²SCAN single point with band energies, 2 runs (8 atoms, 36 k-points): 6 s (bands at 14 k-points) and 10 s (bands at 49 k-points) on 4 vCPUs (AMD EPYC).", "Our DFT code, r²SCAN DFPT Γ-point phonons, permittivity and Born charges with their ground state (8 atoms, 5×5×5 k-mesh, 9×9×9 k-mesh for the density and further k-points of its own for the field's response): 75 s on 16 vCPUs (AMD EPYC)."]}}